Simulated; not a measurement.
{"material": "amorphous Sb₅₃Te₂₈S₁₉", "family": "selector and phase-change alloys", "design": {"base": "Sb", "second": "Te", "second_percent": 28, "third": "S", "third_percent": 19, "fourth": null, "fourth_percent": 0}, "nominal_atomic_percent": {"S": 19.0, "Sb": 53.0, "Te": 28.0}, "method": "One cell of this glass, which learned potentials quenched from the melt and DFT then relaxed. One cell's values scatter about the glass's. The melts were cooled under a load, which was chosen to bring six trial glasses near their measured densities. So fast a quench leaves more disorder than a real glass has, and the composition may really crystallise or unmix. VASP then calculated the cells in r²SCAN+rVV10 at one k-point, without spin. A cell counts as relaxed if no force is over 0.15 eV/Å. A learned potential proposes how the ions follow a strain or a field, and directions in which it slides are pinned. That can leave one cell's modulus a fifth too high. The moduli are Voigt's averages, an upper bound. Neighbours are counted within 0.4 Å of the sum of their covalent radii but not across four-membered rings, and their means are over the atoms. The mean bond length averages each kind of bond's median. The formation energy is from the elements' crystals and molecules, whose runs had their own cutoff and k-meshes, with no correction. The electrons' responses are plain r²SCAN's. The spectrum is of independent electrons on a finer mesh, with the empty bands raised by HSE06's shift. Tauc's line is fitted where α is 100,000 to 400,000 per cm. The index is at 1550 nm, from that spectrum alone. The index leaves out the defects' absorption, below the Tauc gap or under 0.25 eV in r²SCAN. A nearly gapless cell's index can be a fifth from the others'.", "check_against_measurements": {"summary": "Against measurements on chalcogenide films and glasses, this method's mean error, and its root-mean-square error in a change, were: density 3% low and 4% (32 cases, and 1 with no value); Young's modulus 14% low and 20% (32 cases); index 7% high and 11% (18 cases); dielectric constant κ 4% high and 24% (8 cases, and 2 with no value); Tauc gap 22% low and 29% (27 cases). Over amorphous materials of all sorts, they were 1% high and 2% for 50 bond lengths, and 1% high and 13% for 53 coordination numbers. Between like materials the Tauc gap did no better than predicting no change. There were too few cases to judge dielectric constant κ. No formation energy or thermal conductivity was compared.", "properties": {"density": {"bar": "met", "least_change_taken_as_resolved": "10%"}, "Young's modulus": {"bar": "missed, with an error in a change of 20%, against a bar of 13% and 44% for predicting no change", "least_change_taken_as_resolved": "22%"}, "refractive index": {"bar": "missed, with an error in a change of 11%, against a bar of 3.5% and 22% for predicting no change", "least_change_taken_as_resolved": "13%"}, "mean bond length": {"bar": "missed, with an error in a change of 2.7% among films, against a bar of 2% and 22% for predicting no change", "least_change_taken_as_resolved": "4%"}, "mean coordination number": {"bar": "missed, with an error in a change of 13% (15% among films), against a bar of 10% and 69% for predicting no change", "least_change_taken_as_resolved": "17%"}}, "failed": {"Tauc gap, between like materials": "an error in a change of 29%, against a bar of 9% and 24% for predicting no change"}}, "atoms_in_the_cell": {"S": 19, "Sb": 52, "Te": 28}, "density_g_per_cm3": 5.458, "youngs_modulus_gpa": 20.29, "mean_coordination": 2.606, "mean_bond_length_angstrom": 2.777, "formation_energy_ev_per_atom": -0.026, "refractive_index": 4.708, "tauc_gap_ev": 0.629, "bulk_modulus_gpa": 14.841, "shear_modulus_gpa": 7.975, "hse06_gap_between_levels_at_gamma_ev": 1.024, "failures": ["It gave no response to a field. Its Born charges missed their sum rule by over 0.1 e an atom, as a stalled run's can, and it is left out."], "structure_from_the_learned_potential": {"cubic_cell_side_angstrom": 14.531, "positions_angstrom": {"S": [[8.839, 3.535, 4.237], [10.272, 8.517, 13.743], [1.812, 3.293, 11.323], [6.89, 2.804, 1.158], [8.466, 5.392, 13.07], [10.585, 13.282, 5.922], [4.058, 7.958, 0.859], [10.026, 7.783, 10.299], [8.077, 8.33, 7.057], [9.602, 6.776, 2.701], [2.786, 8.624, 8.393], [6.313, 5.964, 2.924], [2.45, 3.243, 0.266], [9.562, 0.737, 2.667], [0.571, 7.13, 6.174], [10.063, 2.557, 13.619], [14.159, 8.014, 13.564], [4.864, 7.76, 5.526], [0.522, 14.506, 14.042]], "Sb": [[7.185, 14.232, 6.395], [13.582, 12.682, 10.399], [1.591, 13.361, 11.765], [8.786, 11.857, 14.149], [12.554, 11.818, 5.318], [12.323, 8.497, 0.623], [6.662, 12.657, 9.547], [5.546, 10.862, 13.369], [6.869, 7.215, 12.899], [4.546, 0.948, 6.562], [8.862, 6.354, 8.652], [8.013, 2.373, 9.957], [0.288, 12.661, 1.124], [9.968, 10.893, 11.668], [3.026, 12.9, 6.768], [3.746, 9.674, 11.387], [11.678, 0.168, 7.649], [1.346, 10.588, 12.725], [11.907, 9.87, 7.384], [9.315, 3.031, 1.652], [0.476, 5.874, 14.508], [2.287, 7.184, 2.305], [10.977, 13.314, 0.928], [14.152, 3.95, 12.287], [3.669, 5.715, 6.193], [12.054, 1.084, 13.858], [2.817, 9.836, 4.31], [9.07, 10.583, 7.204], [0.482, 1.433, 5.459], [7.605, 7.607, 1.609], [11.178, 8.206, 5.198], [3.557, 4.812, 3.43], [12.892, 4.0, 8.363], [4.918, 14.411, 0.859], [10.62, 6.408, 12.318], [2.526, 5.278, 10.012], [6.315, 2.758, 3.585], [9.79, 0.708, 11.601], [8.174, 5.853, 4.662], [5.431, 13.413, 12.012], [14.385, 13.424, 7.662], [12.732, 2.336, 1.801], [5.201, 4.014, 9.803], [4.826, 5.645, 14.246], [13.7, 7.24, 4.135], [1.208, 9.464, 6.725], [1.189, 1.033, 9.351], [1.08, 1.8, 1.709], [3.417, 1.428, 13.338], [8.556, 11.435, 4.399], [5.228, 8.919, 7.681], [7.244, 0.04, 3.466]], "Te": [[0.824, 3.875, 3.771], [10.349, 4.052, 10.093], [2.046, 12.616, 4.133], [12.316, 2.199, 5.742], [13.083, 1.719, 10.258], [7.379, 10.098, 10.659], [6.692, 9.907, 2.938], [5.616, 3.126, 12.592], [4.657, 1.023, 9.384], [12.342, 5.486, 0.982], [3.579, 11.916, 0.718], [13.303, 14.28, 3.062], [13.687, 5.987, 10.432], [6.08, 6.781, 10.167], [6.053, 4.288, 6.704], [3.571, 12.113, 9.833], [10.967, 5.751, 6.619], [5.215, 11.236, 5.899], [8.783, 1.89, 7.286], [10.937, 10.715, 3.14], [14.224, 9.967, 10.466], [9.64, 13.014, 9.747], [14.461, 9.86, 3.39], [7.812, 14.397, 13.459], [2.875, 6.719, 12.486], [12.721, 11.484, 14.044], [3.911, 0.933, 3.273], [1.345, 3.279, 7.558]]}}, "structure_relaxed_by_dft": {"cubic_cell_side_angstrom": 14.734, "positions_angstrom": {"S": [[9.098, 3.875, 4.219], [10.474, 8.524, 13.73], [2.019, 3.332, 11.314], [7.085, 3.05, 1.249], [8.576, 5.31, 13.08], [10.717, 13.508, 6.084], [4.155, 7.898, 0.858], [10.187, 7.763, 10.375], [8.224, 8.266, 7.216], [9.52, 7.141, 2.355], [2.717, 8.727, 8.527], [6.299, 6.161, 3.014], [2.294, 3.206, 0.078], [9.815, 0.959, 2.719], [0.559, 7.422, 6.269], [10.2, 2.496, 13.802], [14.36, 8.109, 13.837], [4.635, 7.927, 5.522], [0.556, 14.729, 14.392]], "Sb": [[7.49, 14.519, 6.342], [13.807, 12.837, 10.621], [1.733, 13.404, 11.846], [9.047, 12.062, 14.426], [12.627, 12.009, 5.398], [12.376, 8.411, 0.571], [6.78, 12.479, 9.815], [5.636, 10.937, 13.655], [6.903, 7.079, 13.01], [4.86, 1.033, 6.523], [9.054, 6.332, 8.723], [7.688, 2.236, 9.941], [0.32, 12.893, 1.281], [10.168, 11.038, 11.949], [3.268, 13.319, 6.838], [3.8, 9.793, 11.69], [11.851, 0.201, 7.785], [1.343, 10.729, 12.993], [12.023, 9.916, 7.36], [9.48, 3.276, 1.716], [0.499, 5.956, 14.706], [2.23, 7.255, 2.186], [11.173, 13.531, 1.016], [14.525, 3.814, 12.33], [3.44, 5.859, 6.195], [12.159, 0.999, 14.006], [2.856, 10.155, 4.443], [9.175, 10.517, 7.424], [0.523, 1.652, 5.476], [7.297, 7.887, 1.564], [11.359, 8.219, 5.171], [3.33, 4.843, 3.439], [12.996, 4.201, 8.649], [4.986, 14.682, 0.902], [10.758, 6.313, 12.325], [2.504, 5.421, 10.096], [6.491, 2.812, 3.65], [9.827, 0.899, 11.662], [8.389, 6.221, 4.396], [5.624, 13.466, 12.239], [14.47, 13.561, 7.869], [12.933, 2.31, 1.719], [5.225, 4.163, 9.776], [4.83, 5.517, 14.383], [14.011, 7.473, 4.171], [1.216, 9.749, 6.837], [1.218, 0.943, 9.333], [1.002, 1.709, 1.558], [3.469, 1.41, 13.512], [8.68, 11.524, 4.647], [5.081, 8.905, 7.745], [7.596, 0.171, 3.437]], "Te": [[0.612, 4.022, 3.85], [10.587, 3.917, 10.191], [2.211, 12.963, 4.272], [12.526, 2.279, 5.966], [13.487, 1.644, 10.548], [7.59, 10.043, 11.219], [6.729, 10.262, 3.036], [5.668, 3.064, 12.738], [5.236, 0.755, 9.435], [12.52, 5.547, 1.046], [3.651, 12.192, 0.746], [13.507, 14.595, 3.193], [14.004, 6.07, 10.703], [6.157, 6.801, 10.264], [5.886, 4.627, 6.902], [3.45, 12.096, 9.94], [11.28, 5.84, 6.857], [5.269, 11.389, 6.208], [8.828, 2.063, 7.345], [11.033, 10.758, 3.311], [14.344, 10.062, 10.796], [9.632, 13.163, 9.999], [14.705, 10.133, 3.513], [7.956, 14.548, 13.589], [2.887, 6.753, 12.684], [12.984, 11.715, 14.434], [4.068, 1.179, 3.297], [1.532, 3.234, 7.666]]}}, "run_times": ["melt and quench on a learned NEP in LAMMPS, and an anneal on PET-MAD-S 1.6, 6 runs (99 to 101 atoms): 729 to 1,407 s each on 4 vCPUs (AMD EPYC, Intel Xeon).", "r²SCAN+rVV10 relaxation in VASP, 6 runs (99 to 101 atoms): 820 to 2,787 s each on 16 vCPUs (AMD EPYC, Intel Xeon).", "r²SCAN response to a field in VASP, 4 runs (99 to 101 atoms): 3,903 to 11,432 s each on 16 vCPUs (AMD EPYC).", "r²SCAN+rVV10 elastic constants in VASP, 6 runs (99 to 101 atoms): 856 to 1,545 s each on 16 vCPUs (AMD EPYC, Intel Xeon).", "HSE06 levels in VASP, 4 runs (99 to 101 atoms): 214 to 244 s each on 16 vCPUs (AMD EPYC, Intel Xeon).", "r²SCAN optical spectrum in VASP, 4 runs (99 to 101 atoms): 563 to 846 s each on 16 vCPUs (AMD EPYC).", "r²SCAN+rVV10 force constants in VASP (101 atoms): 772 s on 16 vCPUs (Intel Xeon)."]}